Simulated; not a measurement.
{"formula": "NdGaO3", "space_group": "Pnma", "property": "sound speeds, the Debye temperature, and rough estimates of the thermal conductivity", "method": {"name": "Christoffel's equation for sound, starting from the crystal as relaxed in PBE", "program": "dft", "run_in": "PBE", "by_quantity": ["Debye temperature, longitudinal speed of sound, transverse speed of sound: PBE, from the elastic constants"], "in_general": "The elastic constants, from strained cells in the ground state's own method, give the speeds and the Debye temperature. Cahill's model gives the conductivity of a glass, and Slack's formula a rough one for the crystal, with no scattering calculated and the anharmonicity guessed from Poisson's ratio. In our test on 51 measured crystals, with r²SCAN's elastic constants, Slack's was typically off by a factor of 2.6, either way. The ground state's own program gives the stresses. Our own scripts fit the elastic constants to them, and apply the published formulas.", "caveats": ["Our PAW files hold the 4f electrons of Nd in the core, as those of a trivalent ion, so its 4f moments and levels are left out unless a method treats that shell by name."]}, "structure": {"cell": {"a": 5.619, "b": 7.802, "c": 5.47}, "sites": [["Nd", "4c", 0.0524, 0.25, 0.4868], ["Ga", "4a", 0, 0, 0], ["O", "4c", 0.4776, 0.25, 0.5868], ["O", "8d", 0.2067, 0.5464, 0.7082]], "relaxed_in": "PBE", "starting_structure": "a measured one from the Crystallography Open Database"}, "values": {"longitudinal_sound_speed_of_a_polycrystal_in_km/s": 6.03, "shear_sound_speed_of_a_polycrystal_in_km/s": 3.24, "Debye_mean_of_the_sound_speeds_in_km/s": 3.6, "highest_sound_speed_in_any_direction_in_km/s": 6.3, "lowest_sound_speed_in_any_direction_in_km/s": 2.84, "acoustic_impedance_of_a_polycrystal_in_MRayl": 43.7, "Debye_temperature_from_the_elastic_constants_in_K": 468, "least_lattice_thermal_conductivity_at_300_K_by_Cahill's_model_in_W/(m_K)": 1.13, "lattice_thermal_conductivity_at_300_K_by_Slack's_formula_in_W/(m_K)": 5.6}, "notes_on_the_results": {"notes": ["Sound, from the elastic constants by the DFT code's PBE: in a polycrystal 6.03 km/s lengthwise and 3.24 in shear, from a bulk modulus of 162 GPa, a shear modulus of 76.1 GPa and a density of 7.26 g/cm³. Its acoustic impedance is 43.7 MRayl.", "The three waves' speeds in km/s are 5.45, 3.81 and 3.02 along a; 5.90, 3.81 and 3.51 along b; 6.20, 3.51 and 3.02 along c. Over all directions they range from 2.84 to 6.30.", "Debye temperature: 468 K, from a mean speed of 3.60 km/s, which is over the single crystal's directions and weights the slowest waves most.", "Cahill's model gives 1.13 W/(m K) at 300 K for the conductivity that its lattice would have as a glass, which is roughly the least that it could have.", "Slack's formula gives 5.6 W/(m K) at 300 K, for 20 atoms in the primitive cell and a Grüneisen parameter of 1.75, which is only guessed from Poisson's ratio, 0.30. No scattering of phonons was calculated."]}, "run_times": {"this_calculation": ["PBE relaxation in a fixed cell for the elastic constants, 7 runs (20 atoms, 90 k-points): from 3 s (1 step) to 28 s (5 steps) on 16 vCPUs, summing to 1.9 min."]}}